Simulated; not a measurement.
{"film": "amorphous In–Ga–Zn oxide (In:Ga:Zn = 3:2:1)", "defect": "an oxygen vacancy", "method": "Plane-wave PAW DFT in VASP 6.6.1, with the potentials In_d, Ga_d_GW, Zn, O and H, at 450 eV, in a periodic amorphous cell of about 72 metal atoms, made self-consistent at the one k-point (¼, ¼, ¼). Each run begins with a rough one in PBEsol, which in a charged cell gives a BRMIX warning, as it starts from neutral atoms. Every run is a single point at a structure that r²SCAN relaxed in our DFT code, in a cell that a learned potential had quenched. A defect's structure is a minimum from a search about one site. It needn't be the lowest there, nor its charge the stable one. The cell has one defect for about 100 O, and a uniform background cancels any charge. Its O are matched to the perfect film's by the least movement, which also names any vacant site, and a distance from the defect is from the nearest of that site and its H. The O K edge is the absorption of X-rays by one O's 1s electron, in the dipole approximation, as the mean of three polarisations. The cell is made self-consistent, without spin, with a whole 1s electron or half of one taken from that O and from the cell, in the meta-GGA r²SCAN or LAK. With that density held, the empty levels are found at four special k-points. A line's energy is its level, plus the cost in total energy of the whole hole in the same functional, plus one constant for each method, which puts crystalline ZnO's highest peak at 537.6 eV, the median of seven published spectra, which span 1.1 eV. Lines are Gaussians, 1 eV wide at half height, and there are no vibrations or excitations of a second electron. Everything is for 528 to 548 eV. The edge is where the cross-section first reaches 0.25 Mb, the mean energy is weighted by it, and a peak is a maximum that stands out by 3% of the highest. An initial-state shift is the depth of r²SCAN's 1s level with no hole, less the mean in the perfect cell. For that, the levels of the half of the atoms that lie furthest from the defect are aligned with the perfect cell's. The O is the hydroxyl's, or at a vacancy the one within 4 Å whose level the vacancy changes most, up or down. It's compared with the O at the same site of the perfect film. A film's spectrum would be the mean over all its O. The initial-state shifts aren't corrected for the charged defect's periodic images or background. In, Ga and Zn count as bonded to O within 2.65, 2.35 and 2.5 Å, and to H within 2.45, 2.2 and 2.25, and H to O within 1.3.", "film's_making": "The film is modelled by 8 cubic, periodic and stoichiometric cells of 174 atoms, with no surface and no hydrogen of their own. A learned potential cooled each from a melt, at 10 K/ps from 1,900 to 700 K, at no pressure. r²SCAN relaxed the cells to zero pressure, though a cube keeps a shear stress of about 1 GPa, and aged them: it put a vacancy (neutral, and +2) or a proton at each O, or a hydride beside each metal atom, relaxed, undid that and relaxed again, and kept any form that was over 0.04 eV lower with no O–O or metal–metal bond. A wider search can still find lower ones. A sputtered or ALD film isn't made so, and its structure may differ.", "known_errors": "At three sites in r²SCAN with a whole hole, a 3×3×3 mesh in place of the four k-points changed the cross-section by 1% on average, and moved the edge and peaks by at most 0.1 eV, though a faint peak can come or go. No larger cell was tried, and no second code has repeated a spectrum.", "lab_check": "Six measured peaks of crystalline β-Ga₂O₃, In₂O₃ and Mg(OH)₂ were compared with our nearest ones. On the scale that we had fixed beforehand, from the highest peaks of ZnO and MgO, r²SCAN's with a whole hole were 1.0 eV off on average, or 30% of the peaks' spacing, which misses our bar of 15%. That matched different peaks of MgO, so after seeing the spectra we set the scale here on ZnO alone. On it the miss is 0.5 eV (15%) with a whole hole in either functional, which is no fresh test. Half a hole does as well on the oxides, but gives no separate first peak in the hydroxide. The heights weren't checked, and we found no measured spectrum of a film like these or of a defect.", "series": "O K edges: oxygen vacancies in amorphous In–Ga–Zn oxide (In:Ga:Zn = 3:2:1)", "cell": {"name": "cell 6, site 85", "atoms_with_no_defect": "In36 Ga24 Zn12 O102", "side_Å": 13.09, "film's_density_g/cm³": 6.15}, "charge": "+2", "metals_about_the_vacant_site_in_the_perfect_film": "In2Ga", "atoms_within_4_Å_of_the_defect_or_described_below,_by_their_numbers_in_this_cell,_xyz_in_Å": "the vacant site: 0.00 0.00 0.00; O 152: 1.19 0.10 -1.49; Ga 48: 1.04 0.81 1.93; O 154: 0.31 2.26 1.09; In 24: 0.61 2.05 -1.38; O 100: -1.42 -1.13 -1.80; In 4: -1.93 -1.71 0.25; O 160: 2.41 -0.13 1.13; O 123: -1.52 2.03 -1.16; Zn 68: 0.43 -1.41 -2.45; In 9: 2.87 -0.86 -0.82; O 82: 0.21 -0.26 3.11; O 158: -2.99 -0.19 1.18; O 88: -0.62 -3.22 0.67; O 157: 1.48 -2.73 -1.26; In 25: -2.32 0.72 -2.54; Zn 66: -1.33 3.24 1.43; O 139: 2.29 3.03 -0.55", "O": "atom 154", "is": "the most changed O within 4 Å", "neighbours_(and_how_many_O_each_metal_has)": "Ga at 1.83 Å (4 O), Zn at 1.94 Å (4 O), In at 2.35 Å (6 O), In at 2.50 Å (6 O)", "from_the_defect_Å": 2.53, "in_the_perfect_film": "Ga at 1.85 Å (4 O), Zn at 1.89 Å (4 O), In at 2.17 Å (6 O)", "moved_from_there_Å": 0.43, "initial-state_shift_in_r²SCAN_eV": 0.36, "of_which_the_change_from_the_perfect_film_eV": 0.56, "absorption_in_the_perfect_film": {"cross-section_in_Mb_at_every_0.5_eV_from_528_eV": {"r²SCAN, whole hole": "0.00 0.00 0.00 0.00 0.00 0.01 0.04 0.10 0.23 0.42 0.60 0.74 0.79 0.90 1.13 1.21 1.01 0.84 0.74 0.65 0.61 0.58 0.54 0.54 0.51 0.46 0.42 0.45 0.52 0.49 0.41 0.37 0.37 0.38 0.36 0.34 0.32 0.30 0.30 0.35 0.38", "r²SCAN, half a hole": "0.00 0.00 0.00 0.00 0.01 0.04 0.09 0.17 0.27 0.37 0.48 0.59 0.69 0.81 1.04 1.19 1.14 1.14 1.04 0.92 0.86 0.76 0.70 0.67 0.62 0.56 0.56 0.62 0.64 0.58 0.52 0.49 0.47 0.46 0.42 0.38 0.35 0.33 0.37 0.40 0.40", "LAK, whole hole": "0.00 0.00 0.00 0.00 0.00 0.01 0.04 0.12 0.26 0.45 0.61 0.72 0.75 0.88 1.13 1.21 1.00 0.81 0.68 0.60 0.58 0.55 0.51 0.51 0.49 0.45 0.41 0.44 0.51 0.49 0.41 0.36 0.36 0.37 0.37 0.34 0.31 0.29 0.29 0.34 0.36"}, "peaks_in_eV_(and_Mb)": {"r²SCAN, whole hole": "535.3 (1.22), 542.1 (0.52)", "r²SCAN, half a hole": "535.5 (1.19), 541.8 (0.64)", "LAK, whole hole": "535.3 (1.22), 542.1 (0.52)"}, "edge_eV": {"r²SCAN, whole hole": 532.06, "r²SCAN, half a hole": 531.9, "LAK, whole hole": 531.97}, "mean_energy_eV": {"r²SCAN, whole hole": 538.55, "r²SCAN, half a hole": 538.84, "LAK, whole hole": 538.5}}, "absorption_with_the_defect": {"cross-section_in_Mb_at_every_0.5_eV_from_528_eV": {"r²SCAN, whole hole": "0.00 0.00 0.00 0.00 0.00 0.01 0.03 0.10 0.25 0.48 0.76 1.02 1.14 1.06 0.99 0.91 0.86 0.82 0.76 0.72 0.67 0.61 0.52 0.47 0.39 0.34 0.31 0.28 0.28 0.32 0.36 0.38 0.38 0.38 0.38 0.39 0.43 0.45 0.41 0.37 0.36", "r²SCAN, half a hole": "0.00 0.00 0.00 0.00 0.00 0.02 0.06 0.14 0.27 0.41 0.61 0.92 1.08 1.04 1.10 1.11 1.04 1.01 1.01 0.97 0.95 0.84 0.74 0.62 0.51 0.45 0.39 0.34 0.35 0.39 0.43 0.45 0.44 0.42 0.42 0.46 0.50 0.48 0.43 0.40 0.40", "LAK, whole hole": "0.00 0.00 0.00 0.00 0.00 0.01 0.05 0.13 0.30 0.53 0.77 0.99 1.10 1.05 0.96 0.87 0.85 0.80 0.73 0.66 0.63 0.59 0.51 0.45 0.36 0.32 0.30 0.27 0.27 0.31 0.36 0.39 0.39 0.38 0.38 0.39 0.43 0.43 0.38 0.35 0.34"}, "peaks_in_eV_(and_Mb)": {"r²SCAN, whole hole": "534.0 (1.14), 546.4 (0.45)", "r²SCAN, half a hole": "534.0 (1.08), 535.3 (1.12), 546.0 (0.50)", "LAK, whole hole": "534.0 (1.10), 546.2 (0.44)"}, "edge_eV": {"r²SCAN, whole hole": 532.01, "r²SCAN, half a hole": 531.94, "LAK, whole hole": 531.88}, "mean_energy_eV": {"r²SCAN, whole hole": 538.39, "r²SCAN, half a hole": 538.59, "LAK, whole hole": 538.33}}, "change_from_the_perfect_film_eV": {"edge": {"r²SCAN, whole hole": -0.05, "r²SCAN, half a hole": 0.04, "LAK, whole hole": -0.09}, "mean energy": {"r²SCAN, whole hole": -0.15, "r²SCAN, half a hole": -0.25, "LAK, whole hole": -0.17}}, "run_times": ["r²SCAN ground state, with core levels and field gradients, in VASP, 2 runs (173 to 174 atoms): 574 to 646 s each on 16 vCPUs (AMD EPYC, Intel Xeon).", "r²SCAN single point with a core hole, and its absorption at that density, in VASP, 2 runs (173 to 174 atoms): 2,247 to 2,404 s each on 16 vCPUs (AMD EPYC).", "r²SCAN single point with half a core hole, and its absorption at that density, in VASP, 2 runs (173 to 174 atoms): 3,204 to 3,238 s each on 16 vCPUs (AMD EPYC, Intel Xeon).", "LAK single point with a core hole, and its absorption at that density, in VASP, 2 runs (173 to 174 atoms): 1,672 to 2,994 s each on 16 vCPUs (AMD EPYC).", "LAK ground state, with core levels and field gradients, in VASP, 2 runs (173 to 174 atoms): 831 to 1,247 s each on 16 vCPUs (AMD EPYC)."]}